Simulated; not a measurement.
{"series": "the step X–H + H in a bond of the channel → bare X + H₂, in a cell of charge +1 (X is the site's own atom), at the dangling bonds in a stack of SiO₂ on strained Si₀.₅Ge₀.₅(001)", "what_changes": "the site", "about": "These values are gathered from the members' own records, and the series may have further members that aren't given here. A pair of members is compared in the methods that have both. The methods disagree on it if two put it in opposite orders, each by more than any stated margin, and it's otherwise too close to tell if one is within that margin. Signs are counted likewise. A percentage is null where the mean size is within the margin. Agreement between methods doesn't show that they're right.", "quantities": [{"quantity": "the barrier from the start, in eV", "methods_and_checks": ["Plane-wave PAW DFT, with waves that fade out about a cutoff of 510 eV and end at 561, the one k-point (¼, ¼, ¼) and 0.01 eV of Gaussian smearing. A learned potential proposed each route, and r²SCAN and HSE06 each relaxed its ends and its elastic band, unless a member's note says otherwise. The other hybrids are single points on HSE06's path, and the other functionals on r²SCAN's. Each member has its own lowest route, so the partner atoms can differ, as well as what the series changes. A route has a start and an end. Each is this route's own local minimum, with the reactants or the products side by side, and their lowest form can lie well under it. A site alone was relaxed once from the clean stack's structure, with no search for lower forms. Against 10 measured activation energies of H₂'s reaction with dangling bonds and of the H's loss, with zero-point terms, HSE06 was 0.35 eV off on average (16% of their size). That missed our marks, but beat predicting no change between like cases. The others' mean misses were: HISS 0.36 eV (17%), r²SCAN 0.39 eV (18%). At the Si and Ge of a channel, its barriers counted from H₂ in the gas were on average 0.33 eV too low (21%), and its energies to free an H atom 0.48 eV too high (18%). Some of the measured barriers count from H₂ dissolved in the oxide, which could move that first error by 0.1 eV (6%) either way. Those are all in Si, SiGe, SiC or SiO₂, and no other material's, passivant's or step's energy was checked. For SiO₂ on strained Si₀.₅Ge₀.₅(001), the HSE06 barrier for electrons from Si₀.₅Ge₀.₅ into amorphous SiO₂, as a mean over its interfaces, is 0.70 eV (23%) under one laboratory's measurement. On SiO₂ on strained Si₀.₅Ge₀.₅(001): The disorder of so small a cell leaves a built-in field of about 0.5 V/nm in the film, in HSE06, which shifts its levels with depth."], "members": [{"member": "a dangling bond on Si, backed by two Si and one Ge (a centre of the Pb family), at H106, 0.9 Å into the Si₀.₅Ge₀.₅ from interface 1, strained Si₀.₅Ge₀.₅(001) under SiO₂", "HSE06": 1.34, "HISS": 1.59, "r²SCAN": 1.1}, {"member": "a dangling bond on Si, backed by two Si and one Ge (a model of the Pb1 centre), at H109, 1.0 Å into the Si₀.₅Ge₀.₅ from interface 1, strained Si₀.₅Ge₀.₅(001) under SiO₂", "note": "In r²SCAN another route's start, with the reactants placed otherwise, lies 0.75 eV under this one's, so the barrier from there is that much higher.", "HSE06": 0.67, "HISS": 0.79, "r²SCAN": 0.68}, {"member": "a dangling bond on Si, backed by two Si and one Ge, at H110, 0.8 Å into the Si₀.₅Ge₀.₅ from interface 2, strained Si₀.₅Ge₀.₅(001) under SiO₂", "note": "In HSE06 the end's H₂ is stretched, so it is bound to the site and not free. In r²SCAN another route's start, with the reactants placed otherwise, lies 0.50 eV under this one's, so the barrier from there is that much higher.", "HSE06": 0.81, "HISS": 0.95, "r²SCAN": 0.8}], "agreement": {"margin": 0.05, "all methods": {"on_each_member's_sign": {"agree": 3, "disagree": 0}, "on_each_pair's_order": {"agree": 3, "disagree": 0}}, "HISS against HSE06": {"on_each_member's_sign": {"agree": 3, "disagree": 0}, "on_each_pair's_order": {"agree": 3, "disagree": 0}, "mean_difference": 0.17, "mean_absolute_difference_as_percent_of_the_mean_size": 18.1, "mean_absolute_difference_in_changes_between_members_as_percent_of_their_mean_size": 19.4}, "r²SCAN against HSE06": {"on_each_member's_sign": {"agree": 3, "disagree": 0}, "on_each_pair's_order": {"agree": 3, "disagree": 0}, "mean_difference": -0.08, "mean_absolute_difference_as_percent_of_the_mean_size": 9.2, "mean_absolute_difference_in_changes_between_members_as_percent_of_their_mean_size": 37.3}}}, {"quantity": "the reverse barrier, in eV", "methods_and_checks": ["Plane-wave PAW DFT, with waves that fade out about a cutoff of 510 eV and end at 561, the one k-point (¼, ¼, ¼) and 0.01 eV of Gaussian smearing. A learned potential proposed each route, and r²SCAN and HSE06 each relaxed its ends and its elastic band, unless a member's note says otherwise. The other hybrids are single points on HSE06's path, and the other functionals on r²SCAN's. Each member has its own lowest route, so the partner atoms can differ, as well as what the series changes. A route has a start and an end. Each is this route's own local minimum, with the reactants or the products side by side, and their lowest form can lie well under it. A site alone was relaxed once from the clean stack's structure, with no search for lower forms. Against 10 measured activation energies of H₂'s reaction with dangling bonds and of the H's loss, with zero-point terms, HSE06 was 0.35 eV off on average (16% of their size). That missed our marks, but beat predicting no change between like cases. The others' mean misses were: HISS 0.36 eV (17%), r²SCAN 0.39 eV (18%). At the Si and Ge of a channel, its barriers counted from H₂ in the gas were on average 0.33 eV too low (21%), and its energies to free an H atom 0.48 eV too high (18%). Some of the measured barriers count from H₂ dissolved in the oxide, which could move that first error by 0.1 eV (6%) either way. Those are all in Si, SiGe, SiC or SiO₂, and no other material's, passivant's or step's energy was checked. For SiO₂ on strained Si₀.₅Ge₀.₅(001), the HSE06 barrier for electrons from Si₀.₅Ge₀.₅ into amorphous SiO₂, as a mean over its interfaces, is 0.70 eV (23%) under one laboratory's measurement. On SiO₂ on strained Si₀.₅Ge₀.₅(001): The disorder of so small a cell leaves a built-in field of about 0.5 V/nm in the film, in HSE06, which shifts its levels with depth."], "members": [{"member": "a dangling bond on Si, backed by two Si and one Ge (a centre of the Pb family), at H106, 0.9 Å into the Si₀.₅Ge₀.₅ from interface 1, strained Si₀.₅Ge₀.₅(001) under SiO₂", "HSE06": 0.75, "HISS": 0.85}, {"member": "a dangling bond on Si, backed by two Si and one Ge (a model of the Pb1 centre), at H109, 1.0 Å into the Si₀.₅Ge₀.₅ from interface 1, strained Si₀.₅Ge₀.₅(001) under SiO₂", "note": "In r²SCAN another route's start, with the reactants placed otherwise, lies 0.75 eV under this one's, so the barrier from there is that much higher.", "HSE06": 0.7, "HISS": 0.7}, {"member": "a dangling bond on Si, backed by two Si and one Ge, at H110, 0.8 Å into the Si₀.₅Ge₀.₅ from interface 2, strained Si₀.₅Ge₀.₅(001) under SiO₂", "note": "In HSE06 the end's H₂ is stretched, so it is bound to the site and not free. In r²SCAN another route's start, with the reactants placed otherwise, lies 0.50 eV under this one's, so the barrier from there is that much higher.", "HSE06": 0.35, "HISS": 0.4, "r²SCAN": 0.42}], "agreement": {"margin": 0.05, "all methods": {"on_each_member's_sign": {"agree": 3, "disagree": 0}, "on_each_pair's_order": {"agree": 2, "disagree": 0, "too_close_to_tell": 1}}, "HISS against HSE06": {"on_each_member's_sign": {"agree": 3, "disagree": 0}, "on_each_pair's_order": {"agree": 2, "disagree": 0, "too_close_to_tell": 1}, "mean_difference": 0.05, "mean_absolute_difference_as_percent_of_the_mean_size": 8.3, "mean_absolute_difference_in_changes_between_members_as_percent_of_their_mean_size": 25.0}}}, {"quantity": "the reaction energy, in eV", "methods_and_checks": ["Plane-wave PAW DFT, with waves that fade out about a cutoff of 510 eV and end at 561, the one k-point (¼, ¼, ¼) and 0.01 eV of Gaussian smearing. A learned potential proposed each route, and r²SCAN and HSE06 each relaxed its ends and its elastic band, unless a member's note says otherwise. The other hybrids are single points on HSE06's path, and the other functionals on r²SCAN's. Each member has its own lowest route, so the partner atoms can differ, as well as what the series changes. A route has a start and an end. Each is this route's own local minimum, with the reactants or the products side by side, and their lowest form can lie well under it. A site alone was relaxed once from the clean stack's structure, with no search for lower forms. Against 10 measured activation energies of H₂'s reaction with dangling bonds and of the H's loss, with zero-point terms, HSE06 was 0.35 eV off on average (16% of their size). That missed our marks, but beat predicting no change between like cases. The others' mean misses were: HISS 0.36 eV (17%), r²SCAN 0.39 eV (18%). At the Si and Ge of a channel, its barriers counted from H₂ in the gas were on average 0.33 eV too low (21%), and its energies to free an H atom 0.48 eV too high (18%). Some of the measured barriers count from H₂ dissolved in the oxide, which could move that first error by 0.1 eV (6%) either way. Those are all in Si, SiGe, SiC or SiO₂, and no other material's, passivant's or step's energy was checked. For SiO₂ on strained Si₀.₅Ge₀.₅(001), the HSE06 barrier for electrons from Si₀.₅Ge₀.₅ into amorphous SiO₂, as a mean over its interfaces, is 0.70 eV (23%) under one laboratory's measurement. On SiO₂ on strained Si₀.₅Ge₀.₅(001): The disorder of so small a cell leaves a built-in field of about 0.5 V/nm in the film, in HSE06, which shifts its levels with depth."], "members": [{"member": "a dangling bond on Si, backed by two Si and one Ge (a centre of the Pb family), at H106, 0.9 Å into the Si₀.₅Ge₀.₅ from interface 1, strained Si₀.₅Ge₀.₅(001) under SiO₂", "HSE06": 0.6, "HISS": 0.74}, {"member": "a dangling bond on Si, backed by two Si and one Ge (a model of the Pb1 centre), at H109, 1.0 Å into the Si₀.₅Ge₀.₅ from interface 1, strained Si₀.₅Ge₀.₅(001) under SiO₂", "note": "In r²SCAN another route's start, with the reactants placed otherwise, lies 0.75 eV under this one's, so the barrier from there is that much higher.", "HSE06": -0.03, "HISS": 0.09}, {"member": "a dangling bond on Si, backed by two Si and one Ge, at H110, 0.8 Å into the Si₀.₅Ge₀.₅ from interface 2, strained Si₀.₅Ge₀.₅(001) under SiO₂", "note": "In HSE06 the end's H₂ is stretched, so it is bound to the site and not free. In r²SCAN another route's start, with the reactants placed otherwise, lies 0.50 eV under this one's, so the barrier from there is that much higher.", "HSE06": 0.46, "HISS": 0.54, "r²SCAN": 0.38}], "agreement": {"margin": 0.05, "all methods": {"on_each_member's_sign": {"agree": 2, "disagree": 0, "too_close_to_tell": 1}, "on_each_pair's_order": {"agree": 3, "disagree": 0}}, "HISS against HSE06": {"on_each_member's_sign": {"agree": 2, "disagree": 0, "too_close_to_tell": 1}, "on_each_pair's_order": {"agree": 3, "disagree": 0}, "mean_difference": 0.113, "mean_absolute_difference_as_percent_of_the_mean_size": 31.2, "mean_absolute_difference_in_changes_between_members_as_percent_of_their_mean_size": 9.5}}}]}